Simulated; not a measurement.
{"formula": "CsK2Ag3Bi2", "space_group": "R-3m", "property": "orbital make-up of the electronic states", "method": {"name": "r²SCAN+rVV10, with Löwdin's projections of the states", "program": "our DFT code", "known_error": "In our tests on 61 crystals, our DFT code and VASP agreed within 0.05 eV on a centre and 1 point on a share nine times in ten, but another choice of orbitals often changes a share by 10 to 60% of itself, and typically moves a centre by 0.1 eV, or by 0.3 for an early metal's d and 0.7 for a metal's p."}, "notes": ["Our DFT code projects the states on free atoms' orbitals, made orthogonal by Löwdin's method, and our own script averages over energy, so counts and shares are approximate.", "A shell's centre is the mean energy of the middle 80% of its filled states, over all its element's atoms, and its marks are the means around their 10% and 90% points. Its count includes its share of the bonds, so a formally empty shell has one too.", "The shares of the highest filled and the lowest empty state are means over any states that are degenerate with them. Those within 0.3 eV can differ, since a flatter band nearby can outweigh that state.", "The empty d shell of Cs isn't projected on, so the other atoms' shares take in part of that weight.", "These states are calculated without spin–orbit coupling, which would split Bi 6p and Cs 5p.", "The remaining notes are on the crystal's structure and ground state.", "The gap in r²SCAN+rVV10 is typically 20 to 30% too narrow, by our tests.", "With spin–orbit coupling a gap in r²SCAN+rVV10 is usually too narrow, so it needn't be nearer the real one than the gap without."], "caution": "Some of these results are doubtful; see the notes after them.", "values": {"filled_shells": {"Cs 5p": {"electrons_per_atom": 6.0, "centre_eV": -9.13, "lower_mark_eV": -9.3, "upper_mark_eV": -9.0}, "K 3p": {"electrons_per_atom": 6.0, "centre_eV": -14.52, "lower_mark_eV": -14.6, "upper_mark_eV": -14.5}, "Ag 4d": {"electrons_per_atom": 9.9, "centre_eV": -3.94, "lower_mark_eV": -4.5, "upper_mark_eV": -3.3}, "Bi 6s": {"electrons_per_atom": 1.8, "centre_eV": -10.08, "lower_mark_eV": -10.4, "upper_mark_eV": -6.8}, "Bi 6p": {"electrons_per_atom": 4.3, "centre_eV": -1.1, "lower_mark_eV": -3.8, "upper_mark_eV": -0.2}}, "shares_within_0.3_eV_of_the_valence_band_top_percent": {"Bi 6p": 81, "Ag 4d": 8, "the rest": 11}, "shares_within_0.3_eV_of_the_conduction_band_bottom_percent": {"Bi 6p": 9, "Bi 6s": 3, "Ag 4d": 1, "the rest": 87}, "shares_of_the_highest_filled_state_percent": {"Bi 6p": 89, "Ag 4d": 6, "the rest": 5}, "shares_of_the_lowest_empty_state_percent": {"Bi 6p": 8, "Bi 6s": 5, "the rest": 88}}, "structure": {"cell": {"a": 6.249, "c": 23.286}, "sites": [["Cs", "3a", 0, 0, 0], ["K", "6c", 0, 0, 0.4166], ["Ag", "9d", 0.5, 0, 0.5], ["Bi", "6c", 0, 0, 0.2581]], "relaxed_in": "r²SCAN+rVV10", "starting_structure": "a calculated one from the Open Quantum Materials Database"}, "ground_state": {"method": "r²SCAN+rVV10", "program": "our DFT code", "energy_above_hull_meV_per_atom": 0, "magnetic_order": "none"}, "notes_on_the_results": {"notes": ["Energies are from the valence-band top, and states are counted down to −12 eV, or −17 for Cs 5p, K 3p, Bi 6s and Bi 6p. A shell may have gaps between its marks, so its centre is a mean and needn't be a level. Weight in a distant band can pull a mark far out, and the centre too.", "The highest energy at which Cs 5p holds most of the states is −8.93 eV, and the next band begins 3.80 eV above that. The highest energy at which K 3p holds most of the states is −14.48 eV, and the next band begins 4.00 eV above that.", "The rest of the states lies in shells that aren't named, such as most elements' outer s, or in no orbital, as between the atoms. At the conduction-band bottom it is so large that the named shells are a poor description. Most metals' empty p shells aren't projected on, so their neighbours' counts and shares take in part of that weight."]}, "run_times": {"this_property": ["Our DFT code, r²SCAN+rVV10 single point with density of states (8 atoms, 5×5×5 k-mesh, 11×11×11 k-mesh for the density of states): 11 s on 16 vCPUs (AMD EPYC)."]}}